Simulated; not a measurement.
{"formula": "InTe2", "space_group": "Cmcm", "property": "band gap", "method": {"name": "HSE06, without phonons or spin–orbit coupling, but for the values that name the coupling", "program": "dft", "known_error": "In our tests HSE06 closed several narrow gaps, of up to 0.3 eV, and an optical one of 0.75 eV. A zero can also be false where the real crystal has a lower symmetry."}, "notes": ["The calculation keeps the crystal's symmetry, so it could miss a gap that needs orbitals or charges to order, or atoms to pair."], "structure": {"cell": {"a": 4.268, "b": 14.565, "c": 5.943}, "sites": [["In", "4c", 0, 0.1635, 0.25], ["Te", "4c", 0, 0.5165, 0.25], ["Te", "4c", 0, 0.8053, 0.25]], "relaxed_in": "r²SCAN+rVV10", "starting_structure": "a calculated one from the Alexandria database"}, "values": {"band_gap_eV": 0.0, "band_gap_with_spin_orbit_eV": 0.0}, "ground_state": {"method": "r²SCAN+rVV10", "program": "dft", "energy_above_hull_meV_per_atom": 67, "band_gap_eV": 0.0, "band_gap_with_spin_orbit_eV": 0.0, "magnetic_order": "none"}, "notes_on_the_results": {"notes": ["When HSE06 is made self-consistent with spin–orbit coupling, there is still no gap."]}, "run_times": {"this_property": ["HSE06 single point with band energies (6 atoms, 135 k-points, bands at 12 k-points): 38 s on 16 vCPUs (Intel Xeon Platinum 8488C).", "r²SCAN+SOC single point with band energies (6 atoms, 162 k-points, with a search for the band edges over many further k-points): 15 s on 16 vCPUs (AMD EPYC).", "HSE06+SOC single point with band energies (6 atoms, 135 k-points, bands at 4 k-points): 2.4 min on 32 vCPUs (AMD EPYC).", "r²SCAN single point, 2 runs (6 atoms): 6 s (48 k-points) and 14 s (480 k-points) on 4 vCPUs (AMD EPYC).", "r²SCAN single point with band energies (6 atoms, 240 k-points, bands at 238 k-points): 7 s on 16 vCPUs (AMD EPYC).", "Together these used 94 vCPU-minutes."]}}